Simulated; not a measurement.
{"formula": "AlN", "space_group": "P6_3mc", "property": "the optical frequencies, with the atoms that move in each", "method": {"name": "lattice dynamics at Γ, starting from the crystal as relaxed in PBEsol", "program": "our DFT code", "run_in": "PBEsol", "as_run": ["Our DFT code calculated the vibrations at Γ by perturbation theory in PBEsol, for the relaxed crystal."], "in_general": "The harmonic frequencies at the zone centre of the primitive cell are calculated in the ground state's own method and magnetic order, for a metal or an insulator. They leave out the longitudinal shift, anharmonicity and the rest of the zone, so they can't show that a crystal is stable. Against 15 or more crystals' measurements, r²SCAN's and HSE06's highest frequency was typically 2 or 3% off, more if soft. Our DFT code gives the force constants, or VASP the forces on displaced atoms, from which our own scripts take them. The scripts impose the crystal's symmetry and the acoustic sum rule, and find the modes."}, "notes": ["Our DFT code calculated the vibrations at Γ by perturbation theory in PBEsol, for the relaxed crystal."], "values": {"lowest_optical_vibration_at_Γ_in_cm⁻¹": 235, "highest_vibration_at_Γ_without_the_longitudinal_shift_in_cm⁻¹": 713}, "structure": {"cell": {"a": 3.114, "c": 4.984}, "sites": [["Al", "2b", "1/3", "2/3", 0], ["N", "2b", "1/3", "2/3", 0.382]], "relaxed_in": "PBEsol", "starting_structure": "a measured one from the Crystallography Open Database"}, "notes_on_the_results": {"notes": ["Optical vibrations at Γ in cm⁻¹, each with the element that has the largest share of its kinetic energy: 235 (×2, 71% Al), 542 (100% Al), 606 (66% N), 651 (×2, 71% N), 662 (×2, 66% N), 713 (100% N). In a polar crystal these are the transverse frequencies.", "Each element's frequency in cm⁻¹, if one of its atoms moved in every primitive cell, all in step, with the other atoms held, as a root mean square over sites and directions: Al 417 and N 571. That leaves out the forces between an atom and its own copies, the nearest 3.1 Å away, so an atom that moved alone could be far faster. The root mean square of all the frequencies at Γ, with the three acoustic ones as zero, is 500 cm⁻¹."]}, "run_times": {"this_calculation": ["Our DFT code, PBEsol DFPT Γ-point phonons with their ground state (4 atoms, 320 k-points): 4 s on 4 vCPUs (Intel Xeon)."]}}